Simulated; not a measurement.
{"formula": "YTaFe4", "space_group": "F-43m", "property": "plasma frequency and Fermi velocity", "method": {"name": "r²SCAN", "program": "The DFT code and BoltzTraP2 26.3.1", "known_error": "In our tests on 28 metals, its plasma frequencies missed the measured ones by 13% in the median and were mostly too high, most of all in the magnets Fe and FeSn, at 1.7 and 2.6 times the measured."}, "notes": ["BoltzTraP2 interpolated the bands from 84 irreducible k-points. The sums over the Fermi surface are at 300 K, without spin–orbit coupling. The plasma frequency is Drude's, unscreened. All electrons are taken to have one mean free path λ, which isn't calculated. Correlations that make electrons heavier are left out.", "These are the figures of the magnetic order that is given, and can change much with that order.", "The remaining notes are on the crystal's structure and ground state.", "r²SCAN puts the magnetic metals Cr, Fe and Co too low in energy beside many of their compounds, so one that has been made can seem unstable, most of all where that element is among its competing phases.", "The magnetic orders were compared without spin–orbit coupling, which is strong on Ta, and can change which is lowest.", "r²SCAN can give a metal moments that are too large, or that the real one lacks, and can choose the wrong order."], "structure": {"cell": {"a": 7.11}, "sites": [["Y", "4a", 0, 0, 0], ["Ta", "4c", 0.25, 0.25, 0.25], ["Fe", "16e", 0.6246, 0.6246, 0.6246]], "relaxed_in": "r²SCAN", "starting_structure": "a calculated one from the Alexandria database"}, "values": {"plasma_frequency_eV": 3.63, "rms_fermi_velocity_1e5_m_per_s": 3.6, "resistivity_times_mean_free_path_1e-16_ohm_m2": 14.1, "spin_polarisation_of_current_percent": 23}, "ground_state": {"method": "r²SCAN", "program": "dft", "energy_above_hull_meV_per_atom": 100, "magnetic_order": "ferrimagnetic"}, "notes_on_the_results": {"notes": ["The mean plasma frequency is 2.85 eV for the majority spin and 2.26 eV for the minority spin, which add in squares. In these sums the two spins have 0.31 and 0.27 states per eV and atom, with root-mean-square velocities of 3.89 and 3.26 × 10⁵ m/s. With one relaxation time, the current's spin polarisation is 23%, in favour of the majority spin."]}, "run_times": {"this_property": ["r²SCAN single point with band energies, 2 runs (6 atoms, 1,024 k-points, spin-polarised): 17 s (bands at 35 k-points) and 22 s (bands at 84 k-points) on 4 vCPUs (AMD EPYC).", "r²SCAN single point with band energies (6 atoms, 1,024 k-points, bands at 320 k-points, spin-polarised): 21 s on 16 vCPUs (AMD EPYC).", "BoltzTraP2, band interpolation and Boltzmann transport, 2 runs (6 atoms, 8 bands): 6 s (35 irreducible k-points) and 6 s (84 irreducible k-points) on 4 vCPUs (AMD EPYC).", "Together these used 9.0 vCPU-minutes."]}}